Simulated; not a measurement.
{"formula": "Sc2(CN2)3", "space_group": "R-3c", "property": "vacancy", "of": {"defect": "Sc vacancy", "charge": 0}, "method": {"name": "r²SCAN supercell, relaxed in a fixed cell", "program": "dft", "known_error": "In 25 pure metals the vacancy's energy was 0.3 eV from the measured one on average and up to 1.1 eV off, and five vacancies other than O's in compounds with a gap were 0.2 to 1.1 eV too low; no alloy or metallic compound was checked, and of magnetic compounds only two oxides, whose O vacancies were 0.3 and 0.9 eV too high."}, "notes": ["It is in a supercell of 66 atoms that repeats every 10.2 Å.", "In the compound the chemical potential of Sc is at most its element's, and wherever it is lower, the vacancy costs less by as much.", "Only the neutral defect was calculated, though in a crystal with a gap a charged one may cost less.", "The remaining notes are on the crystal's structure and ground state.", "The gap in r²SCAN is typically 20 to 30% too narrow, by our tests."], "caution": "Some of these results are doubtful; see the notes after them.", "values": {"formation_energy_with_its_atom_put_in_its_element_eV": 11.6, "the_same_with_no_atom_moved_eV": 12.97, "element_as": "hcp Sc (space group P6_3/mmc, ferromagnetic in r²SCAN, unlike the real metal; the moments lower that metal by about 40 meV per Sc atom)", "change_of_net_moment_muB": 1.0}, "structure": {"cell": {"a": 5.958, "c": 28.96}, "sites": [["Sc", "12c", 0, 0, 0.1649], ["C", "18e", 0.3026, 0, 0.25], ["N", "36f", 0.0011, 0.4021, 0.957]], "relaxed_in": "r²SCAN", "starting_structure": "a calculated one from the Materials Project"}, "ground_state": {"method": "r²SCAN", "program": "dft", "energy_above_hull_meV_per_atom": 0, "magnetic_order": "none"}, "notes_on_the_results": {"notes": ["Relaxing moves the nearest atoms: 6 N by between 0.37 Å inwards and 0.41 Å outwards. That counts only the distance from the site, and the whole move is up to 1.32 Å. The distances that shorten by 0.4 Å or more, to under 3.6 Å, are 1 N–N from 3.16 to 1.38 Å, 1 N–Sc from 4.39 to 3.30 Å, 1 C–N from 3.69 to 2.27 Å, 1 C–N from 3.47 to 2.30 Å, 1 C–C from 3.61 to 2.62 Å, 1 C–N from 3.47 to 3.02 Å and 9 more, which may include new bonds. One further C atom moves by 0.7 Å.", "The crystal's gap in r²SCAN is 3.68 eV, and the vacancy leaves 2.0 electrons in it, about 0.3 eV above the valence band, and 1.0 empty states in it, about 0.5 eV above the valence band, and 2.0 empty states in it, about 3.4 eV above the valence band. Further filled levels lie up to about 0.2 eV above the valence band.", "Many real oxides, nitrides and halides trap a hole on one or two anions beside a cation's vacancy, and a functional without exact exchange tends to spread it. So such a vacancy's empty levels may lie much deeper in the gap, and nothing here shows that it is a shallow acceptor.", "A learned potential (PET-OMat) gave DFT its first guess. It also pushed the atoms around this vacancy to look for other minima, and the lowest that it reached in that way led DFT to the form that counts. Such a search can miss a still lower one. Six further starting structures for DFT had a new bond between two of the vacancy's anions, or one anion moved into the empty site. Those gave no clearly lower form. Also relaxed: the same site from a starting structure with bonded anions, 0.16 eV higher (its largest move is N's 1.31 Å, its shortest new contact is N–N at 1.35 Å and its highest filled level lies about 0.4 eV above the valence band); the same site from its first guess, 0.52 eV higher (its largest move is N's 0.43 Å); the same site from a starting structure with bonded anions, 0.68 eV higher (its largest move is N's 1.34 Å, its shortest new contact is N–N at 1.41 Å and its highest filled level lies about 0.3 eV above the valence band); the same site from a starting structure with an anion in the empty site, 0.97 eV higher; the same site from a starting structure with bonded anions, 1.01 eV higher; the same site from a starting structure with an anion in the empty site, 1.42 eV higher."]}, "run_times": {"this_property": ["The learned potential PET-OMat, relaxations of a supercell with a vacancy (65 atoms, 1 defect position): 92 s on 16 vCPUs (AMD EPYC).", "r²SCAN relaxation in a fixed cell, 19 runs (8 k-points): from 21 s (65 atoms, 6 steps) to 96 s (65 atoms, spin-polarised, 10 steps) on 16 vCPUs, summing to 15 min.", "r²SCAN single point, 24 runs (65 atoms, spin-polarised): from 19 s (8 k-points) to 66 s (3×3×3 k-mesh) on 16 vCPUs (AMD EPYC), summing to 12 min.", "r²SCAN single point, 2 runs (22 atoms): 7 s (24 k-points) and 13 s (81 k-points) on 4 vCPUs (AMD EPYC).", "Together these used 7.6 vCPU-hours.", "Its runs, timed or not, include those on the perfect crystal, but not any shared ones behind its element's energy."]}}